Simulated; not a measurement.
{"formula": "Sr2GaCmO5", "space_group": "Fmmm", "property": "relaxed structure and formation energy", "method": {"name": "r²SCAN", "program": "dft", "known_error": "On compounds of Pa to Cm in our tests, with or without rVV10, it missed over 50 measured formation enthalpies by 0.07 to 0.08 eV per atom and 147 volumes by 2.2% on average."}, "notes": ["DFT took every step of the relaxation. No distortion of lower symmetry was looked for, except any that an order of spins or orbitals brings, so the crystal may be unstable against one.", "The values with spin–orbit coupling rest on a further run, with no atom moved and the spins started along c. All the others leave it out. With Pa to Cm we haven't tested the coupling's effect on the formation energy against measurement, and it can differ much between functionals and between programs.", "The hull is built from a list of measured and predicted phases of these elements, in the same method. Most of those were relaxed by a learned potential and then loosely by DFT, which in a few left the potential's cell as it was.", "In our tests the cohesive energies of Th to Cm missed by up to 1 eV per atom.", "The density takes Cm's mass number as 247.", "A label such as Sr1 counts that element's sites, in the structure's order.", "Our list of phases has no other structure of this formula, so none was compared.", "Nearly all the compounds of Cm from which the hull is built are copies of like elements' compounds, so a missing competing phase is likelier than usual.", "Curium has no stable isotope, so this crystal is radioactive.", "The gap in r²SCAN is typically 20 to 30% too narrow, by our tests.", "With spin–orbit coupling a gap in r²SCAN is usually too narrow, so it needn't be nearer the real one than the gap without.", "r²SCAN can choose the wrong magnetic order, or give one to a crystal that really has none."], "values": {"formation_energy_eV_per_atom": -2.921, "energy_above_hull_meV_per_atom": 11, "cohesive_energy_eV_per_atom": 5.63, "band_gap_eV": 3.56, "gap_is_direct": false, "least_direct_gap_eV": 3.64, "density_g_per_cm3": 7.45, "volume_Å3_per_atom": 14.17, "magnetic_order": "antiferromagnetic", "kind_of_order_is_decided_in_this_method": true, "net_moment_μB_per_formula_unit": 0.0, "formation_energy_with_spin_orbit_eV_per_atom": -2.912, "band_gap_with_spin_orbit_eV": 3.26, "dimensions_of_bonding": 3, "is_polar": false, "nearest_neighbours_Å": {"Ga–O": 1.83, "Cm–O": 2.3, "Sr–O": 2.39}, "neighbours": {"Sr1": "10 O (6 at 2.82 and 4 at 2.86 Å)", "Sr2": "8 O (2 at 2.39, 2 at 2.49 and 4 at 2.72 Å)", "Ga": "4 O (2 at 1.83 and 2 at 1.85 Å) [GaO₄ tetrahedron, angles 95 to 115°]", "Cm": "8 O (2 at 2.30, 2 at 2.48 and 4 at 2.70 Å)", "O1": "2 Cm at 2.48 Å and 4 Sr (2 at 2.49 and 2 at 2.82 Å)", "O2": "1 Ga at 1.83 Å, 3 Sr (1 at 2.39 and 2 at 2.86 Å) and 2 Cm at 2.70 Å", "O3": "1 Ga at 1.85 Å, 1 Cm at 2.30 Å and 4 Sr (2 at 2.72 and 2 at 2.82 Å)"}, "shortest_distances_of_other_pairs_Å": {"Sr–Ga": 3.24, "Sr–Sr": 3.29, "Ga–Cm": 3.31, "Cm–Cm": 3.39, "Sr–Cm": 3.48}, "lowest_mixture_of_other_formulas": [{"formula": "Sr4Ga2O7", "space_group": "P2_1/c", "share_of_atoms": 0.722, "formation_energy_eV_per_atom": -2.713, "structure_is_by_analogy": true}, {"formula": "Cm2O3", "space_group": "Ia-3", "share_of_atoms": 0.278, "formation_energy_eV_per_atom": -3.499, "structure_is_by_analogy": true}], "energy_above_that_mixture_meV_per_atom": 11}, "structure": {"cell": {"a": 9.523, "b": 9.516, "c": 11.261}, "sites": [["Sr", "8f", 0.25, 0.25, 0.25], ["Sr", "8h", 0, 0.173, 0], ["Ga", "8i", 0, 0, 0.2477], ["Cm", "8g", 0.3218, 0, 0], ["O", "8e", 0.25, 0.25, 0], ["O", "16m", 0, 0.1416, 0.3571], ["O", "16n", 0.1506, 0, 0.1445]], "relaxed_in": "r²SCAN", "before_relaxation": {"source": "a guess, made by putting other elements into another crystal's structure, with its cell estimated from like compounds, by learned potentials and a fit to DFT's volumes", "space_group": "Fmmm", "cell": {"a": 9.48, "b": 9.544, "c": 11.259}, "sites": [["Sr", "8f", 0.25, 0.25, 0.25], ["Sr", "8h", 0, 0.1722, 0], ["Ga", "8i", 0, 0, 0.2473], ["Cm", "8g", 0.3212, 0, 0], ["O", "8e", 0.25, 0.25, 0], ["O", "16m", 0, 0.1401, 0.3591], ["O", "16n", 0.1526, 0, 0.1436]]}}, "notes_on_the_results": {"notes": ["Through its 10 O, Sr1 shares faces with 4 Sr and 4 Cm, edges with 4 Sr and 4 Ga, and corners with 6 Sr and 4 Cm. Through its 8 O, Sr2 shares faces with 5 Sr and 4 Cm, edges with 2 Ga, and corners with 6 Sr and 2 Ga. Through its 4 O, Ga shares edges with 6 Sr and 2 Cm, and corners with 2 Sr and 2 Cm. Through its 8 O, Cm shares faces with 8 Sr and 1 Cm, edges with 2 Ga, and corners with 4 Sr, 2 Ga and 2 Cm.", "The formation energy is relative to fcc Sr (ferromagnetic in r²SCAN, unlike the real metal; the moments lower that metal by about 8 meV per Sr atom), α-Ga, antiferromagnetic distorted double hcp Cm and O₂ molecules.", "The relaxed crystal is itself among the listed phases, one built by analogy with a form of Sr₂GdGaO₅.", "The band gap is indirect, from the zone-boundary point k = (0, 1, 0) to Γ. The least direct gap lies at Γ. Here k is in the reciprocal axes of the conventional cell."]}, "run_times": {"relaxation_and_ground_state": ["r²SCAN single point, 10 runs (spin-polarised): from 21 s (36 atoms, 16 k-points, light settings) to 54 s (18 atoms, 4×4×4 k-mesh, light settings) on 4 vCPUs, summing to 6.3 min.", "r²SCAN single point, 4 runs (spin-polarised): from 33 s (18 atoms, 144 k-points) to 58 s (36 atoms, 32 k-points, light settings) on 16 vCPUs (Intel Xeon), summing to 2.8 min.", "r²SCAN relaxation (18 atoms, 32 k-points, spin-polarised, 8 steps): 44 s on 16 vCPUs (Intel Xeon).", "r²SCAN single point with band energies, 2 runs (18 atoms, 144 k-points, spin-polarised): 44 s (bands at 8 k-points) and 62 s (bands at 46 k-points) on 16 vCPUs (Intel Xeon).", "r²SCAN single point with band energies (18 atoms, 3×3×3 k-mesh, bands at 10 k-points, spin-polarised): 34 s on 4 vCPUs (AMD EPYC).", "r²SCAN+SOC single point with band energies, 2 runs (18 atoms, 3×3×3 k-mesh): 92 s (bands at 10 k-points) and 11 min (with a search for the band edges over many further k-points) on 16 vCPUs (Intel Xeon).", "Together these used 5.1 vCPU-hours."]}}